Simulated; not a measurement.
{"formula": "Cu3AsO4", "space_group": "P-43m", "property": "vacancy", "of": {"defect": "As vacancy", "charge": 0}, "method": {"name": "r²SCAN supercell, relaxed in a fixed cell", "program": "dft", "known_error": "In 25 pure metals the vacancy's energy was 0.3 eV from the measured one on average and up to 1.1 eV off; no alloy or metallic compound was checked, and of magnetic compounds only two oxides, whose O vacancies were 0.3 and 0.9 eV too high."}, "notes": ["The remaining notes are on the crystal's structure and ground state.", "r²SCAN binds monovalent Cu in oxides too weakly against divalent Cu and the metal, by about 0.1 eV for each Cu atom in our test against measurement. So it makes Cu₂O unstable against CuO and Cu, though the real one is stable.", "r²SCAN puts Cu's and Ag's filled d levels too high, so such a compound's gap is typically 0.8 to 1.5 eV too narrow, and can close."], "values": {"formation_energy_with_its_atom_put_in_its_element_eV": null, "element_as": null, "change_of_net_moment_muB": null}, "structure": {"cell": {"a": 4.577}, "sites": [["Cu", "3c", 0, 0.5, 0.5], ["As", "1a", 0, 0, 0], ["O", "4e", 0.2167, 0.2167, 0.2167]], "relaxed_in": "r²SCAN", "starting_structure": "a calculated one from the Open Quantum Materials Database"}, "ground_state": {"method": "r²SCAN", "program": "dft", "energy_above_hull_meV_per_atom": 161, "magnetic_order": "none"}, "notes_on_the_results": {"notes": ["Its energy isn't settled. Of the 37 atoms over 5.2 Å away, it moves 3 by more than the 0.5 Å that is allowed. The largest such move is Cu's 0.56 Å, so the supercell may be too small for it, or the crystal unstable. The crystal itself has a lower form, into which the defect lets it relax. With the atom put back, the supercell of 72 atoms relaxes to 41 meV per atom under the crystal, or 2.95 eV in all. There Cu has moved furthest, by 0.58 Å, and to within 0.1 Å the space group is R3. In a supercell of 72 atoms that repeats every 10.2 Å, the calculation gave 2.76 eV for the vacancy, against black As (space group Cmce, not its usual form). The vacancy is set against the supercell relaxed without it, which lies 2.95 eV under the undistorted crystal. The cell's net moment changed by 4.97 μB. A lone vacancy's energy in this crystal may be very different, so nothing here counts as a value. A learned potential (PET-OMat) finds the crystal itself ready to distort, as DFT does, so DFT started from the undistorted crystal. Other minima weren't looked for, and one may be lower."]}, "run_times": {"this_property": ["The learned potential PET-OMat, relaxations of a supercell with a vacancy (71 atoms, 1 defect position): 2.4 min on 16 vCPUs (AMD EPYC).", "r²SCAN relaxation in a fixed cell, 3 runs (3×3×3 k-mesh): from 47 s (72 atoms, 8 steps) to 2.5 min (71 atoms, spin-polarised, 5 steps) on 16 vCPUs, summing to 5.2 min.", "r²SCAN single point, 6 runs: from 59 s (72 atoms, 162 k-points) to 4.1 min (71 atoms, 162 k-points, spin-polarised) on 16 vCPUs, summing to 14 min.", "r²SCAN single point, 2 runs (8 atoms): 13 s (1,458 k-points) and 20 s (243 k-points) on 4 vCPUs (Intel Xeon).", "Together these used 5.8 vCPU-hours.", "Its runs, timed or not, include those on the perfect crystal, but not any shared ones behind its element's energy."]}}